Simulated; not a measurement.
{"material": "amorphous SiO₂/largely crystalline HfO₂ with an oxide layer of 75% Ta and 25% Mo", "family": "dipole layers between amorphous silica and largely crystalline hafnia", "design": {"dopant": "Mo", "codopant": "Ta", "share": 75}, "added_cations_1e14_per_cm2": {"Mo": 1.81, "Ta": 5.44}, "method": "Learned potentials made this structure. NEP89 quenched the two films, and PET-MAD relaxed them, and then, with every mass set to 25 u, melted the middle of the stack at 5000 K, held it at 3200 K for 4.5 ps, cooled it to 1400 K in 9 ps and then to 100 K, and relaxed it. r²SCAN at 500 eV (PAW, Γ point, dipole correction) then relaxed it for up to 12 steps, towards 0.12 eV/Å. Atoms tagged 0 stayed where the potentials put them, and those tagged 2 moved as one body. The undoped stacks' and crystalline oxides' values were calculated beforehand in the DFT code, with the same PAW files. A threshold shift is the vacuum step of a blank, which is the same stack with a layer of HfO₂, less this stack's.", "check_against_measurements": "This method missed its check: for six elements, differences between mean shifts were 0.32 V off, where 0.25 was allowed and predicting no change gives 0.44. That supports a large change's direction, and not its size. The other quantities are unchecked. No measured shift was compared for Mo.", "limits": "There is no silicon channel, gate metal or fixed charge, and the layer was put at the interface by hand. The potentials have no explicit long-range electrostatics. PET-MAD's energies favour large dipoles more than r²SCAN's do, so it probably exaggerates differences between layers. The slab's free faces can set its gap. The melt's height is fixed by an assumed volume for each oxide, which the added thickness mostly repeats.", "note": "This is one small glass. Its step scatters from glass to glass by 0.6 to 1.2 V, depending on the layer, so only the mean of many is a prediction. A state's shares are as the DFT code divides it among the atoms, and another division would give other shares.", "zero_of_the_shifts": "The blank only adds HfO₂ to HfO₂, which should shift nothing, yet its vacuum step lies 0.26 ± 0.05 V from that of the stack with no layer, for an unknown cause. So the zero of these shifts is unsure by about that much, and those from the blank were mostly more negative than the measured ones.", "threshold_shift_of_all_cells_V": {"mean": -0.332, "standard_error": 0.071, "cells": 123, "mean_from_the_stack_with_no_layer": -0.061}, "r2SCAN": {"vacuum_step_hafnia_less_silica_eV": -0.603, "slab_gap_eV": 1.801, "highest_filled_state_shares": {"Si": 0.0, "O": 0.95, "Hf": 0.04, "Ta": 0.0, "Mo": 0.0}, "lowest_empty_state_shares": {"Si": 0.02, "O": 0.37, "Hf": 0.0, "Ta": 0.02, "Mo": 0.59}, "threshold_shift_V": -0.018, "largest_force_left_eV_per_angstrom": 0.114, "dopants": {"Mo": {"effective_coordination_number": 4.71, "oxygen_bond_angstrom": 1.846, "share_of_its_oxygens_on_Si": 0.27, "share_of_its_oxygens_on_Hf": 0.36}, "Ta": {"effective_coordination_number": 5.3, "oxygen_bond_angstrom": 1.955, "share_of_its_oxygens_on_Si": 0.17, "share_of_its_oxygens_on_Hf": 0.7}}, "Si_O_Si_bridges": 43, "oxygens_on_one_Si": 10, "O_O_bonds": 0}, "structure_from_the_learned_potentials": {"cell_angstrom": [10.5, 10.5, 30.0], "elements": "Si O O Si Si O O O O Si O O O Si O Si O Si O O O O Si O Si Si Si Si O O Si O O O Si Si Si Si O O O O Si O O O Si O O O O O O O O Si O O O O O O O O O Si O Si O Si O Si O O O Hf O O Hf O Hf Hf Hf O O Hf Hf O Hf O O O Hf O Hf O O O O O Hf Hf O O Hf O Hf O O O O O O Hf Hf O O Hf O O O O O Hf O Hf O O O Hf O Hf O O O Hf Hf O O Hf O O O O O O O O O O O Ta O Ta Ta O O Mo O Ta O O Ta O O O O O O O O Mo Ta", "tags": "01111010111010101101110001110011001101001000010100111111110111100010000121221121212121122221121111212221221111211112212212112222221221121211212111111111111111111111111111111", "positions_angstrom": [[6.169, 8.598, 8.64], [1.169, 10.437, 11.54], [9.85, 3.164, 9.773], [10.212, 10.03, 10.902], [7.311, 3.334, 14.201], [3.147, 6.063, 6.881], [2.463, 5.21, 11.384], [7.966, 6.501, 6.138], [5.508, 8.146, 10.138], [8.367, 8.129, 12.216], [9.137, 7.122, 13.263], [3.481, 0.656, 8.301], [7.978, 4.499, 10.873], [1.668, 5.991, 7.571], [7.671, 9.685, 15.215], [1.436, 3.488, 6.272], [2.658, 0.758, 13.943], [1.39, 0.139, 13.158], [7.749, 8.847, 8.832], [0.17, 1.205, 13.475], [4.965, 1.292, 10.313], [1.059, 7.354, 11.775], [9.06, 3.06, 6.618], [9.16, 4.525, 7.262], [2.323, 1.757, 8.489], [9.535, 4.175, 10.961], [6.485, 4.495, 11.468], [1.401, 6.185, 10.625], [2.502, 4.258, 5.259], [5.231, 5.897, 5.481], [8.955, 7.977, 9.423], [7.995, 1.882, 14.051], [0.892, 1.212, 9.01], [1.892, 6.64, 9.051], [5.655, 7.576, 11.691], [0.221, 2.872, 13.604], [6.396, 6.218, 6.625], [4.52, 6.494, 14.183], [6.425, 4.864, 7.562], [9.197, 1.808, 7.651], [6.826, 8.448, 12.457], [5.918, 7.503, 7.481], [6.14, 3.351, 6.985], [2.119, 2.193, 6.936], [5.834, 2.175, 8.055], [3.021, 2.865, 9.492], [3.899, 4.96, 5.908], [3.645, 7.089, 15.444], [10.445, 3.09, 5.677], [4.702, 3.563, 6.236], [4.491, 7.537, 12.863], [3.641, 2.962, 12.047], [10.484, 5.42, 10.591], [9.847, 3.529, 12.42], [6.072, 6.03, 11.62], [4.259, 2.75, 10.575], [5.428, 3.861, 10.414], [9.279, 0.695, 10.248], [7.493, 2.953, 6.103], [6.494, 3.429, 15.637], [8.458, 7.353, 10.818], [10.269, 8.884, 9.74], [1.31, 9.122, 13.767], [9.209, 6.753, 8.469], [0.376, 6.528, 6.651], [5.028, 0.92, 8.719], [9.337, 9.444, 12.176], [9.854, 1.72, 9.134], [5.696, 10.062, 8.219], [9.309, 6.097, 7.021], [1.32, 4.409, 7.632], [2.886, 4.26, 12.663], [7.315, 10.312, 22.923], [5.564, 1.104, 21.027], [2.061, 2.577, 24.689], [5.565, 3.948, 23.214], [3.729, 3.911, 19.195], [10.282, 8.634, 18.943], [3.817, 6.532, 24.316], [2.264, 1.215, 20.625], [2.065, 3.947, 23.216], [9.055, 0.888, 15.422], [9.064, 9.199, 23.216], [7.263, 8.801, 19.02], [5.567, 5.387, 24.74], [7.281, 2.306, 20.671], [0.377, 7.574, 20.614], [7.313, 7.787, 22.732], [0.317, 6.534, 24.316], [0.312, 7.786, 22.732], [9.064, 7.828, 24.689], [10.282, 7.897, 15.467], [5.615, 10.257, 19.434], [5.566, 0.137, 24.739], [6.236, 2.081, 17.275], [8.223, 4.66, 14.541], [8.902, 3.703, 20.944], [4.71, 1.479, 18.743], [2.062, 7.827, 24.691], [0.052, 0.738, 19.014], [2.064, 9.198, 23.218], [7.316, 6.533, 24.316], [3.809, 7.786, 22.733], [0.488, 10.495, 16.001], [0.315, 1.284, 24.314], [0.315, 10.311, 22.926], [0.5, 2.066, 20.587], [5.565, 8.947, 21.084], [9.12, 1.127, 20.974], [2.027, 8.815, 21.087], [0.311, 2.535, 22.73], [1.753, 4.888, 17.384], [0.335, 6.011, 19.232], [0.377, 3.606, 16.99], [7.277, 7.48, 20.625], [9.065, 0.137, 24.74], [3.808, 2.535, 22.73], [9.095, 5.003, 19.405], [0.316, 5.063, 22.927], [2.065, 0.136, 24.74], [0.365, 3.473, 19.031], [5.562, 2.578, 24.685], [6.828, 3.322, 18.882], [3.754, 7.742, 20.575], [2.068, 5.385, 24.741], [3.815, 1.284, 24.314], [9.062, 2.578, 24.685], [3.815, 5.062, 22.926], [5.562, 7.828, 24.688], [9.065, 3.949, 23.214], [7.36, 5.965, 19.247], [7.316, 1.285, 24.312], [3.814, 10.311, 22.926], [9.051, 9.015, 21.065], [8.896, 9.809, 17.349], [5.564, 9.199, 23.215], [3.91, 2.294, 20.539], [7.31, 2.538, 22.729], [5.568, 8.101, 16.793], [5.519, 4.993, 19.274], [9.066, 5.387, 24.74], [9.006, 4.681, 17.281], [7.316, 5.064, 22.924], [5.417, 6.469, 20.695], [10.223, 2.913, 15.147], [6.018, 6.191, 14.749], [1.192, 6.129, 14.177], [4.592, 1.753, 16.003], [1.736, 7.961, 17.414], [5.614, 3.721, 21.059], [1.936, 3.757, 20.978], [0.174, 8.923, 16.95], [4.107, 8.933, 18.915], [2.058, 4.957, 19.327], [9.068, 10.245, 19.517], [9.09, 6.502, 20.905], [1.674, 3.555, 13.492], [7.161, 8.938, 16.758], [3.814, 5.114, 13.661], [7.27, 5.43, 16.073], [7.92, 7.217, 16.581], [6.198, 10.466, 17.291], [2.974, 0.967, 15.862], [5.878, 5.189, 17.289], [1.836, 2.149, 16.739], [6.453, 3.66, 12.856], [3.315, 9.764, 16.532], [3.67, 6.45, 18.64], [7.432, 0.819, 19.24], [2.209, 6.349, 20.695], [8.22, 1.806, 16.83], [0.428, 7.493, 13.6], [3.616, 7.896, 17.2]]}, "structure_after_r2SCAN": {"cell_angstrom": [10.5, 10.5, 30.0], "elements": "Si O O Si Si O O O O Si O O O Si O Si O Si O O O O Si O Si Si Si Si O O Si O O O Si Si Si Si O O O O Si O O O Si O O O O O O O O Si O O O O O O O O O Si O Si O Si O Si O O O Hf O O Hf O Hf Hf Hf O O Hf Hf O Hf O O O Hf O Hf O O O O O Hf Hf O O Hf O Hf O O O O O O Hf Hf O O Hf O O O O O Hf O Hf O O O Hf O Hf O O O Hf Hf O O Hf O O O O O O O O O O O Ta O Ta Ta O O Mo O Ta O O Ta O O O O O O O O Mo Ta", "tags": "01111010111010101101110001110011001101001000010100111111110111100010000121221121212121122221121111212221221111211112212212112222221221121211212111111111111111111111111111111", "positions_angstrom": [[6.169, 8.598, 8.64], [1.167, 10.516, 11.418], [9.898, 3.191, 9.701], [10.215, 10.062, 10.833], [7.28, 3.57, 13.962], [3.147, 6.063, 6.881], [2.488, 5.316, 11.32], [7.966, 6.501, 6.138], [5.439, 8.232, 10.074], [8.357, 8.194, 12.182], [9.123, 7.226, 13.248], [3.481, 0.656, 8.301], [7.949, 4.583, 10.609], [1.668, 5.991, 7.571], [7.654, 9.981, 14.901], [1.436, 3.488, 6.272], [2.636, 0.995, 13.709], [1.373, 0.274, 13.027], [7.749, 8.847, 8.832], [0.13, 1.347, 13.282], [4.96, 1.35, 10.299], [1.033, 7.458, 11.692], [9.06, 3.06, 6.618], [9.16, 4.525, 7.262], [2.323, 1.757, 8.489], [9.502, 4.265, 10.803], [6.464, 4.61, 11.231], [1.39, 6.262, 10.603], [2.502, 4.258, 5.259], [5.231, 5.897, 5.481], [8.967, 7.99, 9.404], [7.921, 2.1, 13.864], [0.892, 1.212, 9.01], [1.892, 6.64, 9.051], [5.629, 7.666, 11.597], [0.192, 3.007, 13.405], [6.396, 6.218, 6.625], [4.466, 6.677, 14.009], [6.425, 4.864, 7.562], [9.197, 1.808, 7.651], [6.809, 8.53, 12.354], [5.918, 7.503, 7.481], [6.14, 3.351, 6.985], [2.119, 2.193, 6.936], [5.834, 2.175, 8.055], [2.994, 2.884, 9.47], [3.899, 4.96, 5.908], [3.568, 7.339, 15.205], [10.445, 3.09, 5.677], [4.702, 3.563, 6.236], [4.396, 7.65, 12.657], [3.698, 3.094, 11.991], [10.486, 5.49, 10.51], [9.767, 3.657, 12.274], [6.063, 6.135, 11.442], [4.264, 2.82, 10.514], [5.378, 3.957, 10.218], [9.238, 0.717, 10.227], [7.493, 2.953, 6.103], [6.44, 3.765, 15.371], [8.492, 7.384, 10.807], [10.268, 8.928, 9.663], [1.352, 9.262, 13.638], [9.209, 6.753, 8.469], [0.376, 6.528, 6.651], [5.028, 0.92, 8.719], [9.369, 9.48, 12.124], [9.854, 1.72, 9.134], [5.696, 10.062, 8.219], [9.309, 6.097, 7.021], [1.32, 4.409, 7.632], [2.911, 4.378, 12.586], [7.198, 10.798, 22.553], [5.461, 1.549, 20.657], [1.944, 3.062, 24.319], [5.448, 4.434, 22.843], [3.628, 4.32, 18.835], [10.125, 9.039, 18.652], [3.7, 7.017, 23.946], [2.152, 1.682, 20.294], [1.948, 4.432, 22.846], [9.02, 1.186, 15.252], [8.947, 9.684, 22.846], [7.193, 9.219, 18.646], [5.45, 5.872, 24.37], [7.172, 2.744, 20.321], [0.306, 7.994, 20.28], [7.196, 8.272, 22.362], [0.2, 7.019, 23.946], [0.195, 8.271, 22.362], [8.948, 8.313, 24.319], [10.282, 8.14, 15.322], [5.516, 10.675, 19.074], [5.45, 0.622, 24.369], [6.189, 2.458, 16.975], [8.18, 4.908, 14.246], [8.801, 4.156, 20.588], [4.579, 1.859, 18.37], [1.945, 8.312, 24.321], [-0.023, 1.147, 18.686], [1.947, 9.683, 22.847], [7.2, 7.018, 23.945], [3.692, 8.271, 22.363], [0.51, 10.815, 15.765], [0.198, 1.769, 23.944], [0.198, 10.796, 22.556], [0.388, 2.514, 20.244], [5.481, 9.402, 20.724], [8.996, 1.588, 20.616], [1.922, 9.268, 20.707], [0.194, 3.02, 22.36], [1.674, 5.312, 17.028], [0.251, 6.446, 18.876], [0.339, 3.99, 16.665], [7.182, 7.92, 20.278], [8.948, 0.622, 24.369], [3.691, 3.02, 22.36], [9.01, 5.455, 19.071], [0.2, 5.548, 22.556], [1.948, 0.621, 24.37], [0.248, 3.892, 18.673], [5.445, 3.064, 24.315], [6.724, 3.736, 18.541], [3.661, 8.181, 20.24], [1.951, 5.87, 24.371], [3.698, 1.77, 23.944], [8.945, 3.064, 24.315], [3.698, 5.547, 22.556], [5.446, 8.313, 24.317], [8.948, 4.434, 22.844], [7.265, 6.392, 18.918], [7.199, 1.77, 23.942], [3.697, 10.796, 22.556], [8.893, 9.487, 20.716], [8.844, 10.239, 17.007], [5.447, 9.684, 22.845], [3.813, 2.726, 20.179], [7.193, 3.023, 22.359], [5.501, 8.451, 16.501], [5.415, 5.433, 18.92], [8.949, 5.872, 24.369], [8.931, 5.099, 16.939], [7.199, 5.549, 22.554], [5.321, 6.919, 20.338], [10.152, 3.12, 14.918], [6.005, 6.495, 14.456], [1.17, 6.257, 14.098], [4.548, 2.122, 15.655], [1.718, 8.433, 17.291], [5.503, 4.174, 20.691], [1.801, 4.226, 20.607], [0.148, 9.271, 16.731], [4.057, 9.324, 18.582], [1.981, 5.404, 18.972], [8.959, 10.695, 19.169], [9.002, 6.952, 20.553], [1.646, 3.686, 13.335], [7.11, 9.289, 16.452], [3.802, 5.238, 13.605], [7.269, 5.736, 15.787], [7.845, 7.582, 16.264], [6.141, 10.841, 16.915], [2.938, 1.332, 15.603], [5.818, 5.574, 16.946], [1.802, 2.547, 16.457], [6.412, 3.794, 12.614], [3.307, 10.107, 16.204], [3.6, 6.822, 18.319], [7.313, 1.253, 18.874], [2.118, 6.795, 20.348], [8.185, 2.216, 16.585], [0.422, 7.635, 13.526], [3.588, 8.276, 16.881]]}, "run_times": ["melt and quench of 2 cells with the learned potential PET-MAD, 64 runs (173 atoms): 2,261 to 5,002 s each on 4 vCPUs (AMD EPYC, Intel Xeon).", "r²SCAN relaxation, 128 runs (173 atoms): 143 to 1,154 s each on 16 vCPUs (AMD EPYC, Intel Xeon).", "HSE06 single point, 4 runs (173 atoms): 465 to 1,065 s each on 16 vCPUs (AMD EPYC, Intel Xeon)."]}